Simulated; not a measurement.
{"formula": "BiOBr", "space_group": "P4/nmm", "property": "relaxed structure and ground state", "method": {"name": "vdW-DF2", "program": "VASP 6.6.1", "in_general": "The crystal is relaxed with density functional theory in VASP, a plane-wave PAW code, using vdW-DF2, a nonlocal van der Waals functional, with spin. DFT starts from a learned potential's guess (PET-MAD or PET-OMat) where that lies near the starting structure, and from the starting structure too where the guess goes far. A few collinear magnetic orders are tried wherever a moment survives, and the relaxation keeps the starting symmetry unless such an order lowers it. All this is at 0 K, for perfectly ordered crystals, without zero-point energy, spin–orbit coupling or a Hubbard U. VASP gives the energies, forces and stresses, and our own optimiser moves the atoms and the cell, with the stress corrected for the finite cutoff.", "caveats": ["Spin–orbit coupling, which is left out, may narrow this gap. In our tests on 266 insulators with bismuth, pooled over methods from PBE and r²SCAN to hybrids and G₀W₀, it took 0.45 eV off the gap in the median, and up to 1.7."]}, "values": {"volume_Å3_per_atom": 23.79, "density_g_per_cm3": 7.09, "formation_energy_eV_per_atom": -1.229, "band_gap_eV": 2.07, "least_direct_gap_eV": 2.14, "magnetic_order": "none"}, "structure": {"origin_choice": 2, "cell": {"a": 4.05, "c": 8.704}, "sites": [["Bi", "2c", 0.25, 0.25, 0.1477], ["O", "2a", 0.75, 0.25, 0], ["Br", "2c", 0.25, 0.25, 0.6615]], "relaxed_in": "vdW-DF2", "starting_structure": "a measured one from the Crystallography Open Database", "before_relaxation": {"space_group": "P4/nmm", "origin_choice": 2, "cell": {"a": 3.916, "c": 8.077}, "sites": [["Bi", "2c", 0.25, 0.25, 0.154], ["O", "2a", 0.75, 0.25, 0], ["Br", "2c", 0.25, 0.25, 0.653]]}}, "measured": ["Measured at an unlisted temperature: a = 3.916 Å and c = 8.077 Å (Wyckoff, Crystal Structures, volume 1, 1963; COD 9009161). The relaxed volume is 15.3% larger. In the measured cell, the relaxed fractional coordinates put every atom within 0.07 Å of its measured place."], "notes_on_the_results": {"notes": ["Relaxed BiOBr: space group P4/nmm, 6 atoms in the primitive cell, 23.79 Å³ per atom, 7.09 g/cm³", "Neighbours: Bi has 4 O at 2.40 Å and 4 Br at 3.31 Å. O has 4 Bi at 2.40 Å. Br has 4 Bi at 3.31 Å. The shortest Bi–Bi distance is 3.85 Å.", "The strongest bonds, judged by their lengths, form layers, and the shortest contact between those is Br–Br at 4.01 Å.", "Formation energy: −1.229 eV per atom, from rhombohedral Bi (space group R-3m), O₂ molecules and solid Br₂ (space group Cmce).", "Magnetism: no moments survive from a start with parallel spins.", "Band gap (vdW-DF2): 2.07 eV, indirect, from a point near k = (0.25, 0.12, 0) to a point near k = (0, 0, 0.33). The least direct gap is 2.14 eV, at Z. Spin–orbit coupling, which is left out, may narrow this gap. In our tests on 266 insulators with bismuth, pooled over methods from PBE and r²SCAN to hybrids and G₀W₀, it took 0.45 eV off the gap in the median, and up to 1.7. Here k is in the reciprocal axes of the conventional cell."]}, "run_times": {"this_calculation": ["VASP, vdW-DF2 single point (6 atoms, 75 k-points, spin-polarised, light settings): 39 s on 16 vCPUs (AMD EPYC).", "The learned potential PET-OMat, finite-difference Hessian to precondition DFT's relaxation, 2 runs (6 atoms): 15 s each on 4 vCPUs (AMD EPYC).", "VASP, vdW-DF2 relaxation, 2 runs (6 atoms): 80 s (144 k-points, 3 steps) and 90 s (75 k-points, 4 steps) on 16 vCPUs.", "VASP, vdW-DF2 single point with band energies (6 atoms, 64 k-points, bands at 111 k-points): 60 s on 16 vCPUs (Intel Xeon).", "Together these used 74 vCPU-minutes."]}}